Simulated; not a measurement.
{"formula": "Ca(HSeO3)2·H2O", "space_group": "P-1", "property": "elastic stiffness", "method": {"name": "r²SCAN, from the stresses under strains of about 1% with the atoms relaxed, at 0 K", "program": "dft", "known_error": "In our tests of r²SCAN on semiconductors and insulators without moments, the bulk modulus was typically 6% from the measured one (167 crystals), and the shear modulus 4%, mostly too high (57)."}, "notes": ["The constants are the independent ones, in Voigt's notation, with x along a and y in the plane of a and b.", "The first three moduli are a polycrystal's, as Hill's means of Reuss's and Voigt's bounds, and they give the sound speeds and the Debye temperature. The hydrostatic bulk modulus is a single crystal's, in the limit of zero pressure. The minimum conductivity is Cahill's estimate of what vibrations alone would carry in the same solid fully disordered, at high temperature, and isn't the crystal's.", "An elastically stable crystal can still have unstable vibrations.", "The remaining notes are on the crystal's structure and ground state.", "The gap in r²SCAN is typically 20 to 30% too narrow, by our tests."], "structure": {"cell": {"a": 6.736, "b": 6.946, "c": 7.387, "alpha": 71.78, "beta": 89.44, "gamma": 88.43}, "sites": [["Ca", "2i", 0.1213, 0.2724, 0.4255], ["H", "2i", 0.0139, 0.0438, 0.1546], ["H", "2i", 0.2937, 0.7116, 0.0133], ["H", "2i", 0.3266, 0.9308, 0.8831], ["H", "2i", 0.4658, 0.7404, 0.763], ["Se", "2i", 0.1364, 0.3204, 0.9001], ["Se", "2i", 0.3438, 0.7529, 0.4617], ["O", "2i", 0.0938, 0.579, 0.1493], ["O", "2i", 0.1076, 0.1573, 0.1414], ["O", "2i", 0.1442, 0.1429, 0.7859], ["O", "2i", 0.1904, 0.9155, 0.5214], ["O", "2i", 0.2079, 0.5442, 0.543], ["O", "2i", 0.3953, 0.7989, 0.9346], ["O", "2i", 0.4731, 0.2894, 0.3549]], "relaxed_in": "r²SCAN", "starting_structure": "a calculated one from the Materials Project"}, "values": {"bulk_modulus_GPa": 32.7, "shear_modulus_GPa": 19.3, "young_modulus_GPa": 48.5, "poisson_ratio": 0.25, "elastically_stable": true, "elastic_constants_GPa": {"C11": 61.9, "C12": 12.7, "C13": 10.2, "C22": 82.3, "C23": 19.3, "C33": 71.3, "C44": 18.4, "C55": 10.6, "C66": 18.1, "C14": -0.2, "C15": 1.7, "C16": 0.2, "C24": 2.8, "C25": -5.1, "C26": -1.2, "C34": 5.5, "C35": 0.2, "C36": -1.1, "C45": -1.0, "C46": 1.3, "C56": -0.4}, "density_g_per_cm3": 3.18, "hydrostatic_bulk_modulus_GPa": 32.1, "bulk_modulus_bounds_GPa": [32.1, 33.3], "shear_modulus_bounds_GPa": [17.7, 21.0], "universal_anisotropy_index": 0.96, "bulk_over_shear_modulus": 1.69, "young_moduli_along_x_y_z_GPa": [58.6, 72.5, 64.3], "linear_compressibilities_along_x_y_z_per_TPa": [12.8, 7.99, 10.4], "longitudinal_sound_speed_km_per_s": 4.29, "transverse_sound_speed_km_per_s": 2.47, "mean_sound_speed_km_per_s": 2.74, "debye_temperature_K": 359, "minimum_lattice_thermal_conductivity_W_per_m_K": 0.99}, "ground_state": {"method": "r²SCAN", "program": "dft", "energy_above_hull_meV_per_atom": 0, "magnetic_order": "none"}, "run_times": {"this_property": ["r²SCAN relaxation in a fixed cell for the elastic constants, 13 runs (28 atoms, 72 k-points): from 13 s (1 step) to 37 s (8 steps) on 16 vCPUs (AMD EPYC), summing to 6.7 min."]}}